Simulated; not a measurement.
{"material": "amorphous HfO₂", "defect": "interstitial Ti", "method": "These results are calculated by density functional theory, in the hybrid HSE06 unless a key names another functional. The film is modelled by 6 periodic cells, with no surface, which were chosen from 12 for a low energy and a wide gap. First the learned potential PET-MAD-S 1.6 quenched them from the melt at about 70 K/ps, with springs to keep hot anions from pairing. r²SCAN then aged each by keeping whichever of over 100 local disturbances lowered it, and r²SCAN+rVV10 relaxed it to zero stress. Plain r²SCAN then relaxed its atoms once more. Each site is a random hollow of a cell. The film only relaxes about the defect, and isn't melted or annealed with it, so an impurity that was there during growth may be bonded otherwise. The search can move the defect by a bond or more, and to another place at each charge. Our plane-wave PAW DFT code relaxed each charge at fixed volume and spin, first in r²SCAN (500 eV) from distorted starts and from the neighbouring charges' structures, and then in HSE06 (450 eV) from the best of those, at Γ. Spin–orbit coupling and zero-point motion are left out. Charged cells have Kumagai and Oba's correction, and vertical levels that of Gake et al., both in our own code, with the film's dielectric constants from perturbation theory in r²SCAN, at Γ in one to three of its cells.", "known_error": "In our tests, mostly on vacancies, H and main-group guests in oxides and nitrides, a site's thermodynamic level in HSE06 moved by 0.05 eV in VASP at the same structures (root mean square), by 0.2 in a cell four times as large, and by 0.2 with 60% more starts, which moved a mean of six sites by 0.1. Most hardly moved, and a few by 1 eV or more. Those starts moved HSE06's vertical levels by 0.4 eV, and formation energies in both HSE06 and r²SCAN by 0.2, apart from two sites in Si₃N₄. Where we compared them, HSE06's gaps of such cells lay from about 1.5 eV under measured ones (SiO₂ and AlN) to about 1 over (Nb₂O₅), so whether a level near an edge is in a real film's gap isn't settled.", "check_against_measurements": "In HSE06, eleven vertical levels in amorphous oxides were 0.9 eV from measured absorption, photoemission and detrapping energies (root mean square), which misses our bar of 0.6, though an absorption also has the attraction that these leave out. The error in a change was 1.2 eV, against 2.1 for predicting none. HSE06's thermodynamic levels in two silicate glasses failed against redox potentials in melts: under 80% of pairs were in order, and changes were worse than predicting none. A melt compensates each charge and these cells don't, and the errors follow the defect's charge, by about 1 eV for each unit.", "definitions": "A level is the Fermi level at which two relaxed charges are equal in energy, whatever barrier lies between them. A vertical level keeps the atoms of its first charge, and has no attraction between electron and hole. Each method's edges are its own highest filled and lowest empty levels of the same cell with nothing added. They can be tail states, and they and the film's own traps can lie on the miscoordinated atoms that a fast quench leaves. U is the level at which a charge gains an electron less that at which it loses one. It is given only at sites where every carrier is on or beside the defect, and the spin on the Ti changes in both steps with no bond between anions made or broken, so its mean needn't be the difference of the mean levels. A carrier counts as spread if under about half of it lies in a sphere of 15 atoms' volume. So small a cell can't hold a shallow, hydrogen-like state. A state with no unpaired electron is spin-restricted. Each method has its own state of each charge, which is the lowest that it found, except that one with a spread carrier has to be 0.7 eV lower to count, and one with a carrier trapped elsewhere 0.5 eV. Charges that weren't tried can be lower, as the film itself can trap further carriers. A bond is any contact within 0.45 Å of the covalent radii's sum that no third atom bridges at over 80°. Formation energies have the Fermi level at the method's own valence edge, and exchange atoms with ω-Ti. They leave out what the glass itself gained, where undoing the defect shows a gain. If the Ti held all the change, its formal valence would be the charge. An atom's spin or share is that in its Voronoi cell.", "charges_tried": ["+4", "+3", "+2", "+1", "0"], "site": "6 of 6", "place_angstrom": [8.45, 8.51, 6.94], "the_host_cells_atoms_by_number_of_bonds_in_r2scan": {"Hf": {"5": 1, "6": 12, "7": 19, "8": 4}, "O": {"2": 3, "3": 42, "4": 25, "5": 2}}, "structure_before_relaxing_made_from_the_r2scan_host": {"lattice_angstrom": [[11.318, 0.218, -0.187], [0.216, 10.967, -0.018], [-0.187, -0.018, 10.689]], "positions_angstrom": {"Hf1": [10.1, 7.27, 6.88], "Hf2": [10.08, 7.34, -0.16], "Hf3": [4.22, 4.71, 1.27], "Hf4": [3.18, 8.56, 7.41], "Hf5": [4.3, 5.72, 5.97], "Hf6": [0.74, 1.91, 9.26], "Hf7": [3.31, 7.65, 10.53], "Hf8": [9.92, 6.94, 3.65], "Hf9": [4.31, 1.42, 3.61], "Hf10": [8.03, 4.73, 6.18], "Hf11": [7.99, 10.23, 10.1], "Hf12": [1.18, 5.61, 9.34], "Hf13": [7.8, 1.91, 4.42], "Hf14": [5.63, 3.45, 8.88], "Hf15": [8.94, 9.8, 5.06], "Hf16": [10.22, 3.78, 3.94], "Hf17": [-0.33, 9.79, 8.67], "Hf18": [8.78, 4.35, 9.51], "Hf19": [6.71, 10.39, 2.45], "Hf20": [6.57, 7.14, 8.35], "Hf21": [2.04, 3.28, 3.38], "Hf22": [1.45, 6.5, 2.17], "Hf23": [1.15, 5.49, 5.66], "Hf24": [7.9, 4.55, 2.11], "Hf25": [3.75, 8.6, 3.21], "Hf26": [6.62, 7.55, 4.53], "Hf27": [10.22, 2.08, 1.03], "Hf28": [1.9, 0.21, 1.03], "Hf29": [3.78, 1.9, 6.77], "Hf30": [4.54, -0.04, 9.56], "Hf31": [0.54, 1.5, 5.99], "Hf32": [6.94, 7.34, 1.05], "Hf33": [6.18, 10.42, 6.59], "Hf34": [1.08, 9.06, 5.13], "Hf35": [10.05, 9.96, 1.89], "Hf36": [8.76, 1.84, 7.6], "O37": [9.69, 5.17, 2.56], "O38": [3.11, 9.21, 5.15], "O39": [9.78, 5.43, 5.28], "O40": [1.72, 8.12, 3.36], "O41": [7.88, 0.41, 6.14], "O42": [3.01, 9.28, 1.21], "O43": [3.91, 9.16, 9.28], "O44": [-0.02, 0.03, 1.91], "O45": [1.46, 3.71, 9.03], "O46": [4.67, 6.93, 7.61], "O47": [5.22, 1.12, 5.49], "O48": [6.82, 5.11, 8.75], "O49": [8.09, 9.11, 1.48], "O50": [5.84, 8.35, 2.53], "O51": [0.67, 3.43, 5.29], "O52": [7.43, 2.56, 8.99], "O53": [6.85, 9.63, 4.55], "O54": [2.89, 4.73, 4.82], "O55": [10.83, 1.2, 7.48], "O56": [6.56, 8.44, 6.69], "O57": [8.64, 3.49, 0.59], "O58": [6.64, 10.46, 8.54], "O59": [4.18, 3.32, 2.84], "O60": [8.41, 6.46, 7.53], "O61": [6.31, 1.42, 3.07], "O62": [10.65, 7.96, 8.67], "O63": [4.65, 7.15, 4.48], "O64": [10.56, 7.67, 1.81], "O65": [8.84, 0.55, 0.82], "O66": [4.28, 10.51, 7.26], "O67": [7.81, 4.04, 4.18], "O68": [8.43, 6.07, 0.42], "O69": [6.09, 5.48, 1.71], "O70": [6.28, 10.68, 0.41], "O71": [13.85, 1.58, 2.38], "O72": [8.97, 2.56, 2.78], "O73": [8.68, 7.77, 5.19], "O74": [9.27, 3.87, 7.57], "O75": [4.69, 10.48, 3.01], "O76": [0.48, 5.53, 3.71], "O77": [0.31, 5.68, 7.47], "O78": [3.1, 5.57, 10.33], "O79": [8.67, 10.98, 3.39], "O80": [-0.68, 5.29, -0.74], "O81": [1.95, 1.55, 7.47], "O82": [4.43, 3.86, 7.11], "O83": [10.03, 2.55, 9.59], "O84": [2.17, 4.61, 1.87], "O85": [4.95, 3.51, 10.67], "O86": [4.87, 1.65, 8.45], "O87": [10.4, 9.15, 3.78], "O88": [9.76, 2.22, 5.3], "O89": [2.78, 1.97, 4.98], "O90": [3.51, 6.84, 1.9], "O91": [2.57, 6.8, 6.28], "O92": [0.65, 10.94, 4.84], "O93": [10.21, 9.42, -0.15], "O94": [1.0, 6.91, 0.3], "O95": [5.38, 7.29, 10.3], "O96": [8.98, 0.03, 8.69], "O97": [7.32, 2.83, 6.29], "O98": [11.37, 7.46, 5.24], "O99": [12.01, 2.19, 11.05], "O100": [2.2, 7.41, 8.86], "O101": [10.13, 9.39, 6.61], "O102": [0.15, 2.76, 2.81], "O103": [7.8, 8.15, 9.74], "O104": [3.03, 0.9, 10.38], "O105": [7.86, 6.76, 3.06], "O106": [1.33, 9.34, 7.2], "O107": [0.72, -0.22, 9.83], "O108": [6.39, 5.84, 5.77], "Ti109": [8.45, 8.51, 6.94]}}, "gap_in_hse06_ev": 5.61, "gap_in_r2scan_ev": 4.49, "levels": [{"charges": "+4/+3", "above_valence_edge_in_hse06_ev": 2.42, "below_conduction_edge_in_hse06_ev": 3.19, "above_valence_edge_in_r2scan_ev": 1.86}, {"charges": "+3/+2", "above_valence_edge_in_hse06_ev": 3.66, "below_conduction_edge_in_hse06_ev": 1.96, "above_valence_edge_in_r2scan_ev": 2.92}, {"charges": "+2/+1", "above_valence_edge_in_hse06_ev": 4.09, "below_conduction_edge_in_hse06_ev": 1.52, "above_valence_edge_in_r2scan_ev": 3.26}, {"charges": "+1/0", "above_valence_edge_in_hse06_ev": 4.44, "below_conduction_edge_in_hse06_ev": 1.17, "above_valence_edge_in_r2scan_ev": 3.63, "notes_on_hse06": ["Here a carrier lies mainly on the film's atoms beyond the defect's first neighbours at charge 0, in a trap that the film has anyway or that the defect made."]}], "vertical_levels": [{"from_charge": "+4", "to_charge": "+3", "above_valence_edge_in_hse06_ev": 3.98, "below_conduction_edge_in_hse06_ev": 1.63}, {"from_charge": "+3", "to_charge": "+4", "above_valence_edge_in_hse06_ev": 1.05, "below_conduction_edge_in_hse06_ev": 4.56}, {"from_charge": "+2", "to_charge": "+3", "above_valence_edge_in_hse06_ev": 2.55, "below_conduction_edge_in_hse06_ev": 3.06}], "u_by_charge_in_hse06_ev": {"+3": 1.24, "+2": 0.44}, "states_in_hse06": [{"charge": "+4", "unpaired_electrons": 0, "lowest_of_the_charges_tried_at_fermi_levels": "below 2.42 eV", "formation_energy_in_r2scan_ev": -10.51, "correction_included_in_hse06_ev": 2.24, "bonds_of_the_added_Ti": "O at 1.81, O at 1.84, O at 1.88, O at 1.94, O at 2.30 Å", "unpaired_electrons_tried_in_either_method": [0], "starts": {"HSE06": 1, "r²SCAN": 10}, "largest_force_ev_per_angstrom": 0.025, "relaxed_positions_of_atoms_that_moved_over_0.15_angstrom": {"Hf2": [9.82, 7.39, -0.25], "Hf3": [4.49, 4.6, 1.7], "Hf4": [3.23, 8.74, 7.18], "Hf5": [4.36, 5.8, 5.79], "Hf7": [3.19, 7.67, 10.69], "Hf9": [4.26, 1.4, 3.84], "Hf10": [7.92, 4.65, 6.12], "Hf11": [7.97, 10.48, 9.97], "Hf12": [0.98, 5.52, 9.27], "Hf14": [6.1, 2.59, 10.24], "Hf20": [4.71, 5.23, 9.04], "Hf24": [7.76, 4.36, 2.08], "Hf26": [6.66, 7.58, 4.32], "Hf29": [3.83, 2.19, 7.0], "Hf30": [4.36, -0.11, 9.46], "O37": [9.54, 5.18, 2.58], "O38": [3.0, 9.31, 5.18], "O43": [3.66, 9.0, 9.22], "O45": [1.43, 3.71, 9.21], "O46": [5.24, 6.81, 7.73], "O47": [5.13, 1.24, 5.73], "O48": [6.62, 4.32, 9.22], "O49": [7.91, 9.31, 1.22], "O50": [5.76, 8.45, 2.4], "O52": [7.48, 1.58, 9.12], "O54": [2.94, 4.91, 4.72], "O56": [6.59, 8.51, 6.44], "O57": [8.45, 3.29, 0.47], "O58": [6.49, 9.96, 8.48], "O59": [4.19, 3.31, 3.18], "O60": [8.17, 6.52, 7.58], "O61": [6.26, 1.34, 3.31], "O63": [4.65, 7.38, 4.52], "O64": [10.62, 7.59, 1.64], "O68": [8.28, 5.97, 0.37], "O69": [6.16, 5.72, 2.2], "O70": [6.23, 11.23, 0.24], "O74": [9.04, 3.88, 7.68], "O78": [4.27, 3.94, 10.46], "O80": [-0.73, 5.35, -0.58], "O81": [2.02, 1.65, 7.57], "O82": [4.25, 4.21, 7.22], "O84": [2.35, 4.62, 1.88], "O85": [5.94, 3.25, 12.13], "O86": [4.85, 1.76, 8.71], "O89": [2.74, 2.06, 5.16], "O91": [2.75, 6.82, 6.47], "O94": [1.42, 6.97, 0.2], "O95": [5.11, 6.8, 10.51], "O96": [9.0, -0.2, 8.43], "O100": [2.92, 6.23, 9.18], "O101": [10.26, 9.29, 6.46], "O104": [2.88, 0.81, 10.31], "O105": [8.03, 7.29, 2.85], "O106": [1.37, 9.19, 7.29], "O108": [6.4, 5.81, 5.45], "Ti109": [6.81, 7.72, 8.05]}}, {"charge": "+3", "unpaired_electrons": 1, "carriers": "on or beside the defect", "lowest_of_the_charges_tried_at_fermi_levels": "above 2.42 eV and below 3.66 eV", "formation_energy_in_r2scan_ev": -8.65, "correction_included_in_hse06_ev": 1.4, "bonds_of_the_added_Ti": "O at 1.91, O at 1.99, O at 2.04, O at 2.08, O at 2.25 Å", "atoms_with_most_spin": [{"atom": "Ti109", "spin": 0.87}], "unpaired_electrons_tried_in_either_method": [1], "starts": {"HSE06": 1, "r²SCAN": 15}, "largest_force_ev_per_angstrom": 0.011, "relaxed_positions_of_atoms_that_moved_over_0.15_angstrom": {"Hf1": [10.01, 7.19, 6.78], "Hf2": [9.85, 7.41, -0.28], "Hf3": [4.51, 4.67, 1.76], "Hf4": [3.38, 8.86, 7.09], "Hf5": [4.42, 5.84, 5.84], "Hf9": [4.25, 1.4, 3.83], "Hf11": [8.02, 10.5, 9.94], "Hf12": [0.99, 5.55, 9.26], "Hf14": [6.14, 2.59, 10.33], "Hf20": [4.69, 5.11, 9.0], "Hf23": [1.28, 5.59, 5.64], "Hf24": [7.8, 4.41, 2.09], "Hf26": [6.64, 7.45, 4.11], "Hf29": [3.82, 2.1, 7.03], "Hf30": [4.39, -0.05, 9.49], "Hf33": [6.13, 10.49, 6.46], "O38": [3.04, 9.39, 5.1], "O43": [3.79, 9.0, 9.17], "O45": [1.43, 3.73, 9.28], "O46": [5.4, 6.44, 7.7], "O47": [5.14, 1.24, 5.7], "O48": [6.63, 4.26, 9.27], "O49": [7.92, 9.35, 1.17], "O50": [5.79, 8.48, 2.32], "O52": [7.51, 1.57, 9.15], "O54": [2.97, 4.9, 4.79], "O56": [5.46, 8.59, 6.6], "O57": [8.47, 3.3, 0.5], "O58": [6.56, 10.0, 8.42], "O59": [4.19, 3.32, 3.19], "O60": [8.21, 6.49, 7.54], "O61": [6.26, 1.34, 3.3], "O63": [4.62, 7.24, 4.32], "O64": [10.67, 7.59, 1.63], "O66": [4.21, 10.82, 7.38], "O68": [8.3, 5.97, 0.38], "O69": [6.22, 5.81, 2.31], "O70": [6.26, 11.26, 0.28], "O74": [9.04, 3.84, 7.68], "O78": [4.3, 3.93, 10.58], "O80": [-0.73, 5.37, -0.61], "O81": [1.96, 1.72, 7.59], "O82": [4.19, 4.14, 7.21], "O84": [2.37, 4.64, 1.92], "O85": [5.98, 3.33, 12.22], "O86": [4.87, 1.84, 8.81], "O89": [2.73, 2.03, 5.17], "O91": [2.8, 6.91, 6.45], "O94": [1.44, 6.99, 0.16], "O95": [5.13, 6.77, 10.52], "O96": [9.05, -0.2, 8.42], "O100": [2.95, 6.2, 9.17], "O101": [10.24, 9.29, 6.45], "O104": [2.91, 0.81, 10.35], "O105": [8.13, 7.37, 2.75], "O108": [6.43, 5.83, 5.37], "Ti109": [6.72, 7.79, 8.04]}}, {"charge": "+2", "unpaired_electrons": 2, "carriers": "on or beside the defect", "lowest_of_the_charges_tried_at_fermi_levels": "above 3.66 eV and below 4.09 eV", "formation_energy_in_r2scan_ev": -5.73, "correction_included_in_hse06_ev": 0.77, "bonds_of_the_added_Ti": "O at 2.01, O at 2.03, O at 2.12, O at 2.22, O at 2.30 Å", "atoms_with_most_spin": [{"atom": "Ti109", "spin": 1.44}, {"atom": "Hf33", "spin": 0.11, "from_the_added_atom_angstrom": 3.0, "bonds": "O at 1.99, O at 2.06, O at 2.06, O at 2.17, O at 2.19, O at 2.31 Å"}], "unpaired_electrons_tried_in_either_method": [0, 2], "starts": {"HSE06": 1, "r²SCAN": 23}, "largest_force_ev_per_angstrom": 0.032, "relaxed_positions_of_atoms_that_moved_over_0.15_angstrom": {"Hf1": [9.99, 7.17, 6.81], "Hf2": [9.87, 7.42, -0.27], "Hf3": [4.52, 4.67, 1.78], "Hf4": [3.36, 8.87, 7.11], "Hf5": [4.43, 5.86, 5.88], "Hf9": [4.25, 1.4, 3.86], "Hf11": [8.0, 10.5, 9.97], "Hf12": [1.01, 5.54, 9.28], "Hf14": [6.15, 2.6, 10.34], "Hf20": [4.73, 5.14, 9.0], "Hf23": [1.28, 5.58, 5.66], "Hf26": [6.64, 7.41, 4.08], "Hf28": [1.85, 0.26, 1.17], "Hf29": [3.82, 2.1, 7.05], "Hf30": [4.38, -0.04, 9.52], "Hf32": [6.96, 7.44, 0.9], "Hf34": [0.94, 9.1, 5.15], "O38": [3.01, 9.38, 5.12], "O43": [3.73, 9.03, 9.21], "O45": [1.44, 3.73, 9.31], "O46": [5.41, 6.44, 7.68], "O47": [5.14, 1.22, 5.73], "O48": [6.65, 4.26, 9.26], "O49": [7.9, 9.38, 1.18], "O50": [5.77, 8.48, 2.31], "O52": [7.52, 1.59, 9.17], "O54": [2.97, 4.9, 4.81], "O56": [5.37, 8.61, 6.59], "O57": [8.48, 3.34, 0.48], "O58": [6.47, 10.09, 8.52], "O59": [4.2, 3.31, 3.21], "O60": [8.32, 6.31, 7.64], "O61": [6.26, 1.35, 3.33], "O63": [4.62, 7.23, 4.33], "O64": [10.69, 7.59, 1.65], "O66": [4.18, 10.83, 7.42], "O68": [8.31, 5.99, 0.37], "O69": [6.24, 5.83, 2.32], "O70": [6.25, 11.3, 0.33], "O74": [9.09, 3.77, 7.67], "O78": [4.33, 3.96, 10.59], "O80": [-0.7, 5.36, -0.59], "O81": [1.95, 1.74, 7.61], "O82": [4.2, 4.14, 7.23], "O83": [10.11, 2.65, 9.68], "O84": [2.38, 4.64, 1.93], "O85": [5.99, 3.33, 12.24], "O86": [4.86, 1.86, 8.84], "O89": [2.73, 2.04, 5.19], "O91": [2.78, 6.91, 6.47], "O94": [1.45, 6.99, 0.18], "O95": [5.14, 6.8, 10.52], "O96": [9.02, -0.23, 8.43], "O100": [2.96, 6.21, 9.19], "O101": [10.24, 9.29, 6.44], "O104": [2.88, 0.83, 10.37], "O105": [8.14, 7.39, 2.73], "O108": [6.45, 5.83, 5.38], "Ti109": [6.78, 7.87, 7.99]}}, {"charge": "+1", "unpaired_electrons": 1, "carriers": "on or beside the defect", "lowest_of_the_charges_tried_at_fermi_levels": "above 4.09 eV and below 4.44 eV", "formation_energy_in_r2scan_ev": -2.47, "correction_included_in_hse06_ev": 0.3, "bonds_of_the_added_Ti": "O at 2.03, O at 2.07, O at 2.13, O at 2.22, O at 2.28 Å", "atoms_with_most_spin": [{"atom": "Ti109", "spin": 1.14}, {"atom": "Hf15", "spin": -0.11, "from_the_added_atom_angstrom": 3.9, "bonds": "O at 2.01, O at 2.05, O at 2.07, O at 2.13, O at 2.16, O at 2.16 Å"}], "other_minima": [{"uncorrected_energy_over_this_in_hse06_ev": 0.17, "unpaired_electrons": 3, "carriers": "some trapped elsewhere in the film"}], "unpaired_electrons_tried_in_either_method": [1, 3], "starts": {"HSE06": 2, "r²SCAN": 23}, "largest_force_ev_per_angstrom": 0.011, "relaxed_positions_of_atoms_that_moved_over_0.15_angstrom": {"Hf1": [9.94, 7.2, 6.77], "Hf2": [9.88, 7.44, -0.31], "Hf3": [4.53, 4.67, 1.75], "Hf4": [3.36, 8.89, 7.09], "Hf5": [4.45, 5.88, 5.87], "Hf9": [4.26, 1.4, 3.84], "Hf11": [8.01, 10.52, 9.94], "Hf12": [1.02, 5.55, 9.25], "Hf14": [6.15, 2.58, 10.33], "Hf15": [8.83, 9.68, 5.06], "Hf20": [4.76, 5.14, 8.97], "Hf23": [1.28, 5.6, 5.65], "Hf26": [6.65, 7.39, 4.01], "Hf29": [3.85, 2.09, 7.02], "Hf30": [4.39, -0.04, 9.48], "Hf32": [6.96, 7.45, 0.85], "Hf34": [0.91, 9.12, 5.14], "Hf36": [8.77, 1.71, 7.51], "O38": [2.99, 9.38, 5.09], "O43": [3.73, 9.03, 9.19], "O45": [1.45, 3.73, 9.29], "O46": [5.46, 6.41, 7.66], "O47": [5.16, 1.19, 5.69], "O48": [6.66, 4.25, 9.24], "O49": [7.89, 9.41, 1.14], "O50": [5.75, 8.48, 2.24], "O52": [7.53, 1.59, 9.13], "O53": [6.76, 9.48, 4.45], "O54": [2.98, 4.92, 4.8], "O56": [5.35, 8.58, 6.57], "O57": [8.49, 3.34, 0.46], "O58": [6.46, 10.07, 8.53], "O59": [4.2, 3.32, 3.18], "O60": [8.32, 6.26, 7.61], "O61": [6.26, 1.35, 3.29], "O63": [4.62, 7.23, 4.29], "O64": [10.71, 7.58, 1.61], "O66": [4.18, 10.83, 7.4], "O68": [8.31, 5.99, 0.33], "O69": [6.24, 5.83, 2.3], "O70": [6.26, 11.35, 0.28], "O73": [8.62, 7.61, 5.05], "O74": [9.1, 3.75, 7.64], "O78": [4.34, 3.95, 10.57], "O81": [1.97, 1.74, 7.58], "O82": [4.21, 4.14, 7.2], "O83": [10.13, 2.67, 9.67], "O84": [2.38, 4.64, 1.91], "O85": [6.01, 3.35, 12.22], "O86": [4.86, 1.87, 8.81], "O89": [2.75, 2.05, 5.17], "O91": [2.79, 6.92, 6.46], "O94": [1.45, 6.99, 0.14], "O95": [5.14, 6.78, 10.5], "O96": [9.03, -0.22, 8.39], "O100": [2.97, 6.2, 9.16], "O101": [10.32, 9.33, 6.37], "O104": [2.89, 0.83, 10.36], "O105": [8.15, 7.4, 2.65], "O108": [6.45, 5.83, 5.33], "Ti109": [6.87, 7.91, 7.91]}}, {"charge": "0", "unpaired_electrons": 2, "carriers": "some trapped elsewhere in the film", "lowest_of_the_charges_tried_at_fermi_levels": "above 4.44 eV", "formation_energy_in_r2scan_ev": 1.16, "bonds_of_the_added_Ti": "O at 2.03, O at 2.09, O at 2.12, O at 2.21, O at 2.28 Å", "atoms_with_most_spin": [{"atom": "Ti109", "spin": 1.15}, {"atom": "Hf30", "spin": 0.19, "from_the_added_atom_angstrom": 3.9, "bonds": "O at 1.93, O at 2.12, O at 2.15, O at 2.15, O at 2.20, O at 2.21 Å"}, {"atom": "Hf32", "spin": 0.19, "from_the_added_atom_angstrom": 3.6, "bonds": "O at 2.06, O at 2.10, O at 2.10, O at 2.20, O at 2.21, O at 2.23, O at 2.34 Å"}, {"atom": "Hf7", "spin": 0.11, "from_the_added_atom_angstrom": 4.5, "bonds": "O at 2.01, O at 2.10, O at 2.10, O at 2.13, O at 2.15, O at 2.16 Å"}], "other_minima": [{"uncorrected_energy_over_this_in_hse06_ev": 0.25, "unpaired_electrons": 4}, {"uncorrected_energy_over_this_in_hse06_ev": 0.3, "unpaired_electrons": 2}], "unpaired_electrons_tried_in_either_method": [0, 2, 4], "starts": {"HSE06": 4, "r²SCAN": 24}, "largest_force_ev_per_angstrom": 0.009, "relaxed_positions_of_atoms_that_moved_over_0.15_angstrom": {"Hf1": [9.94, 7.21, 6.77], "Hf2": [9.86, 7.44, -0.29], "Hf3": [4.54, 4.68, 1.72], "Hf4": [3.35, 8.88, 7.06], "Hf5": [4.46, 5.86, 5.9], "Hf9": [4.26, 1.4, 3.85], "Hf11": [8.02, 10.51, 9.95], "Hf12": [1.01, 5.57, 9.26], "Hf14": [6.12, 2.52, 10.33], "Hf15": [8.82, 9.68, 5.06], "Hf20": [4.75, 5.09, 8.99], "Hf23": [1.28, 5.61, 5.65], "Hf26": [6.64, 7.39, 4.02], "Hf29": [3.86, 2.03, 7.07], "Hf30": [4.45, -0.2, 9.54], "Hf31": [0.63, 1.61, 6.02], "Hf32": [6.89, 7.5, 0.84], "Hf34": [0.89, 9.12, 5.13], "Hf36": [8.77, 1.71, 7.51], "O38": [2.99, 9.41, 5.08], "O43": [3.6, 8.98, 9.13], "O45": [1.42, 3.74, 9.27], "O46": [5.45, 6.39, 7.69], "O47": [5.15, 1.17, 5.7], "O48": [6.66, 4.22, 9.26], "O49": [7.92, 9.41, 1.17], "O50": [5.77, 8.46, 2.34], "O52": [7.54, 1.6, 9.13], "O53": [6.76, 9.49, 4.48], "O54": [2.98, 4.9, 4.81], "O56": [5.36, 8.56, 6.6], "O57": [8.55, 3.38, 0.49], "O58": [6.5, 10.07, 8.52], "O59": [4.21, 3.32, 3.17], "O60": [8.32, 6.26, 7.61], "O61": [6.25, 1.35, 3.3], "O63": [4.62, 7.23, 4.34], "O64": [10.71, 7.6, 1.62], "O65": [8.97, 0.65, 0.75], "O66": [4.2, 10.79, 7.43], "O68": [8.28, 6.02, 0.33], "O69": [6.23, 5.83, 2.34], "O70": [6.37, 11.41, 0.32], "O71": [13.85, 1.66, 2.51], "O73": [8.62, 7.61, 5.05], "O74": [9.09, 3.75, 7.65], "O78": [4.31, 3.86, 10.56], "O80": [-0.72, 5.38, -0.62], "O81": [1.96, 1.71, 7.61], "O82": [4.21, 4.09, 7.21], "O83": [10.12, 2.67, 9.66], "O84": [2.39, 4.64, 1.9], "O85": [6.03, 3.37, 12.2], "O86": [4.87, 1.78, 8.84], "O89": [2.75, 2.04, 5.19], "O91": [2.78, 6.91, 6.46], "O94": [1.48, 6.99, 0.16], "O95": [5.11, 6.58, 10.57], "O96": [9.05, -0.21, 8.41], "O100": [2.98, 6.17, 9.19], "O101": [10.31, 9.33, 6.38], "O104": [3.05, 0.72, 10.5], "O105": [8.15, 7.38, 2.65], "O108": [6.45, 5.81, 5.35], "Ti109": [6.87, 7.9, 7.92]}}]}